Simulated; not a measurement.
{"material": "amorphous Al₀.₉Y₀.₁O₁.₅ on SiGe", "family": "amorphous insulators on silicon, germanium and other cubic channels", "design": {"channel": "SiGe", "host": "Al", "guest": "Y", "share": 0.1, "nitrogen": 0}, "what": "one cell of amorphous Al₀.₉Y₀.₁O₁.₅", "formula": "Al43Y5O72", "method": "Quenched from the melt with the learned potential PET-MAD, which also gave the vibrations, and relaxed with its cell in r²SCAN (our DFT code). The gap with vibrations is from one snapshot, so its difference from the gap at rest is noisy. A gap is at Γ. It passes over one filled level for every 20 anions, and up to as many empty ones that are spread over fewer than ten atoms. Our DFT code is version 0.2.0, and VASP is version 6.6.1, in our patched build r10. PET-MAD gives forces in two ways, as the gradient of its energy and by a quicker direct prediction, which needn't agree with it. This cell was quenched with the gradient, and the glasses in the method's own check against measurements with the direct forces. The optical permittivity is from r²SCAN in VASP.", "check_against_measurements": {"summary": "This method failed its check, against internal photoemission from one group on 12 channels and photoemission from seven groups on silicon. Between channels, a change in the insulator's conduction edge over the channel's valence edge was 0.68 eV off (root mean square), where 0.5 was allowed and predicting no change gives 0.70. A change of insulator was 0.69 eV off for electrons, against 0.64, and 0.87 for holes, against 0.92. Without silica, both were about twice as far off as predicting no change. Against internal photoemission, the conduction edges of insulators other than silica lay 0.5 eV too low on silicon, on average, and 0.5 eV too high on germanium. Barriers for holes were 0.7 eV too high on average, and Al₂O₃'s and HfO₂'s on silicon 0.9 to 2.3 eV too high. Nine of the alloy channels weren't compared, SiGe among them. The channel's gap, which the barrier for electrons subtracts, is unchecked, as are the density, the permittivity and the bonds.", "properties": {}}, "caveats": ["By our own rule, a cell is partly crystallised if its cations' strongest Bragg peak is over half a perfect crystal's. Glassy ones have 0.15 to 0.4 of it, and some lie between.", "The hybrid's gaps of these glasses can miss those of real films by about 2 eV either way. Silica's is 9.9 eV against a measured 8.9 (Afanas'ev and Stesmans, 2000)."], "quench_ps": 13.8, "partly_crystallised": false, "density_g_cm3": 3.46, "optical_permittivity_zz": 2.924, "gap_ev": {"r2scan": 4.717, "hse06": 5.767, "dielectric_dependent_pbe0": 7.427, "dielectric_dependent_pbe0_with_vibrations": 7.038}, "cations": {"Al": {"anions_around": 4.767, "median_bond_angstrom": 1.836}, "Y": {"anions_around": 7.8, "median_bond_angstrom": 2.342}}, "largest_force_left_ev_angstrom": 0.049, "structure_from_learned_potential": {"lattice_angstrom": [[11.019, 0.0, 0.0], [0.0, 11.019, 0.0], [0.0, 0.0, 11.019]], "sites_fractional": [["O", 0.4598, 0.6819, 0.4672], ["O", 0.9263, 0.4141, 0.7452], ["O", 0.1504, 0.1811, 0.3727], ["O", 0.4111, 0.1192, 0.3188], ["O", 0.9807, 0.0891, 0.8985], ["Al", 0.2622, 0.3618, 0.8729], ["Al", 0.7903, 0.3152, 0.7469], ["O", 0.8301, 0.1673, 0.7151], ["O", 0.7334, 0.7874, 0.2149], ["Y", 0.0817, 0.8524, 0.2583], ["O", 0.1693, 0.3896, 0.9995], ["O", 0.609, 0.0817, 0.5636], ["Al", 0.6517, 0.4422, 0.2287], ["O", 0.3096, 0.0945, 0.5467], ["Al", 0.7002, 0.2406, 0.0096], ["O", 0.7199, 0.0509, 0.3096], ["Al", 0.6024, 0.3647, 0.5994], ["O", 0.2727, 0.2661, 0.1784], ["O", 0.8928, 0.5306, 0.3762], ["Al", 0.4925, 0.5206, 0.4433], ["Al", 0.4961, 0.2673, 0.8358], ["Y", 0.2339, 0.9063, 0.6237], ["Al", 0.2201, 0.551, 0.618], ["Al", 0.7854, 0.4681, 0.0152], ["Al", 0.9497, 0.5136, 0.2125], ["O", 0.6516, 0.3876, 0.0633], ["O", 0.1853, 0.7716, 0.8426], ["O", 0.0422, 0.9772, 0.4423], ["Al", 0.3959, 0.2771, 0.2899], ["O", 0.9534, 0.7494, 0.4313], ["Y", 0.0003, 0.285, 0.9705], ["O", 0.8055, 0.319, 0.9166], ["O", 0.0923, 0.4338, 0.2568], ["Al", 0.0662, 0.118, 0.769], ["O", 0.6028, 0.7497, 0.6584], ["Al", 0.8802, 0.5698, 0.776], ["Y", 0.4167, 0.9579, 0.1758], ["O", 0.3009, 0.702, 0.6562], ["O", 0.4476, 0.0221, 0.7754], ["O", 0.7153, 0.7066, 0.4223], ["Al", 0.9882, 0.5965, 0.5112], ["Al", 0.7433, 0.0543, 0.662], ["Al", 0.5125, 0.6894, 0.9327], ["Al", 0.597, 0.7295, 0.3032], ["O", 0.1986, 0.3753, 0.5933], ["Al", 0.3015, 0.6525, 0.8231], ["O", 0.463, 0.6254, 0.7971], ["O", 0.9472, 0.696, 0.8532], ["O", 0.9137, 0.9529, 0.1961], ["O", 0.3318, 0.5147, 0.1437], ["Al", 0.3633, 0.671, 0.1319], ["O", 0.7988, 0.9362, 0.0038], ["Al", 0.6671, 0.9882, 0.443], ["Al", 0.1598, 0.1569, 0.2102], ["Al", 0.3204, 0.0562, 0.8677], ["O", 0.6281, 0.3399, 0.7584], ["O", 0.067, 0.6119, 0.6614], ["O", 0.7757, 0.5457, 0.1745], ["O", 0.5732, 0.559, 0.3098], ["O", 0.6812, 0.9695, 0.7767], ["Al", 0.0526, 0.3332, 0.657], ["Al", 0.0561, 0.7424, 0.7553], ["O", 0.3382, 0.2118, 0.8698], ["Al", 0.025, 0.1348, 0.46], ["O", 0.7987, 0.953, 0.5413], ["O", 0.3503, 0.7118, 0.9717], ["O", 0.9634, 0.6792, 0.2015], ["O", 0.5951, 0.1561, 0.9268], ["O", 0.3019, 0.3631, 0.3925], ["O", 0.845, 0.6186, 0.6232], ["Al", 0.1457, 0.4121, 0.4173], ["O", 0.2175, 0.0111, 0.2368], ["O", 0.5977, 0.5336, 0.5792], ["O", 0.5986, 0.9815, 0.1012], ["Al", 0.961, 0.0131, 0.0427], ["Al", 0.646, 0.9798, 0.9415], ["O", 0.3789, 0.5043, 0.5757], ["O", 0.2311, 0.7679, 0.1502], ["Al", 0.7471, 0.9522, 0.1733], ["O", 0.0421, 0.1685, 0.6149], ["O", 0.0315, 0.8611, 0.654], ["O", 0.939, 0.4484, 0.0663], ["O", 0.744, 0.3383, 0.3114], ["O", 0.5021, 0.3586, 0.2072], ["Al", 0.5492, 0.8821, 0.739], ["Al", 0.8373, 0.6881, 0.3164], ["O", 0.5104, 0.3548, 0.4632], ["Al", 0.7011, 0.6589, 0.5722], ["Al", 0.7933, 0.1878, 0.2739], ["Al", 0.433, 0.8355, 0.4577], ["Al", 0.85, 0.3646, 0.4403], ["O", 0.1156, 0.275, 0.8008], ["O", 0.0532, 0.8745, 0.0318], ["O", 0.1476, 0.5682, 0.4624], ["Al", 0.4747, 0.4465, 0.068], ["Al", 0.3561, 0.3419, 0.5495], ["O", 0.4486, 0.2556, 0.6604], ["O", 0.9989, 0.3902, 0.5076], ["Al", 0.2113, 0.4126, 0.1476], ["O", 0.562, 0.8361, 0.9006], ["O", 0.4602, 0.765, 0.2195], ["O", 0.0404, 0.1487, 0.1126], ["O", 0.29, 0.8931, 0.4196], ["O", 0.5616, 0.8872, 0.3799], ["Al", 0.9437, 0.8816, 0.5226], ["Al", 0.2765, 0.0596, 0.3916], ["O", 0.7719, 0.5747, 0.9004], ["O", 0.3102, 0.963, 0.9966], ["O", 0.759, 0.3499, 0.5706], ["Al", 0.4518, 0.0884, 0.6225], ["O", 0.1936, 0.024, 0.7758], ["O", 0.9016, 0.2074, 0.3908], ["Al", 0.2095, 0.8315, 0.9977], ["Al", 0.4662, 0.6409, 0.6371], ["Y", 0.8699, 0.7445, 0.0285], ["O", 0.5308, 0.5982, 0.0586], ["O", 0.7914, 0.1695, 0.1166], ["O", 0.4458, 0.9035, 0.6026], ["O", 0.4302, 0.3934, 0.925], ["O", 0.2447, 0.5054, 0.7884]]}, "structure_after_r2scan": {"lattice_angstrom": [[11.188, 0.223, -0.078], [0.223, 10.689, -0.015], [-0.078, -0.015, 11.069]], "sites_fractional": [["O", 0.4447, 0.6799, 0.4695], ["O", 0.9234, 0.41, 0.7541], ["O", 0.1455, 0.1993, 0.3771], ["O", 0.415, 0.1159, 0.3082], ["O", 0.9961, 0.0899, 0.9015], ["Al", 0.2662, 0.3625, 0.8739], ["Al", 0.791, 0.3104, 0.7491], ["O", 0.8318, 0.1559, 0.7241], ["O", 0.7356, 0.7939, 0.2187], ["Y", 0.0839, 0.8533, 0.2543], ["O", 0.1724, 0.3992, 0.997], ["O", 0.609, 0.0778, 0.5699], ["Al", 0.6505, 0.4438, 0.2282], ["O", 0.3313, 0.1392, 0.5297], ["Al", 0.7035, 0.2377, 0.0111], ["O", 0.7177, 0.0509, 0.3156], ["Al", 0.6012, 0.3562, 0.6003], ["O", 0.2723, 0.2664, 0.1774], ["O", 0.8917, 0.5277, 0.3723], ["Al", 0.4827, 0.5126, 0.4395], ["Al", 0.5011, 0.2684, 0.8352], ["Y", 0.2198, 0.8934, 0.6104], ["Al", 0.2213, 0.5442, 0.6135], ["Al", 0.78, 0.4717, 0.0163], ["Al", 0.9471, 0.513, 0.2109], ["O", 0.6512, 0.388, 0.0636], ["O", 0.1765, 0.762, 0.8491], ["O", 0.0495, 0.9734, 0.4513], ["Al", 0.4006, 0.2789, 0.2865], ["O", 0.9499, 0.7465, 0.4371], ["Y", 0.0062, 0.2991, 0.9611], ["O", 0.8077, 0.3169, 0.924], ["O", 0.0911, 0.4301, 0.2518], ["Al", 0.0727, 0.1148, 0.7689], ["O", 0.5949, 0.7475, 0.6516], ["Al", 0.8647, 0.5703, 0.7796], ["Y", 0.417, 0.9677, 0.1632], ["O", 0.2936, 0.701, 0.6565], ["O", 0.4584, 0.0241, 0.7817], ["O", 0.7135, 0.701, 0.4205], ["Al", 0.9881, 0.5858, 0.5103], ["Al", 0.7437, 0.0469, 0.6669], ["Al", 0.5145, 0.6831, 0.9299], ["Al", 0.5997, 0.7329, 0.2992], ["O", 0.1984, 0.3673, 0.5855], ["Al", 0.302, 0.6507, 0.8219], ["O", 0.4619, 0.6239, 0.7933], ["O", 0.9421, 0.6906, 0.8526], ["O", 0.9151, 0.9602, 0.1982], ["O", 0.3347, 0.5153, 0.144], ["Al", 0.3721, 0.6732, 0.1297], ["O", 0.8002, 0.9385, 0.0033], ["Al", 0.667, 0.9867, 0.4461], ["Al", 0.1519, 0.1704, 0.2115], ["Al", 0.3247, 0.0533, 0.8613], ["O", 0.6331, 0.3432, 0.7611], ["O", 0.067, 0.6041, 0.6582], ["O", 0.7722, 0.5435, 0.1741], ["O", 0.5667, 0.5594, 0.311], ["O", 0.6846, 0.9573, 0.7772], ["Al", 0.0555, 0.3376, 0.6585], ["Al", 0.0518, 0.7327, 0.7586], ["O", 0.3428, 0.2117, 0.8703], ["Al", 0.0281, 0.1369, 0.4632], ["O", 0.8, 0.951, 0.5416], ["O", 0.3533, 0.7135, 0.9684], ["O", 0.9613, 0.6817, 0.2068], ["O", 0.6023, 0.156, 0.9243], ["O", 0.3079, 0.3707, 0.3859], ["O", 0.8378, 0.6144, 0.6254], ["Al", 0.149, 0.4016, 0.4139], ["O", 0.2121, 0.0203, 0.2403], ["O", 0.5928, 0.5283, 0.5734], ["O", 0.5984, 0.9831, 0.0979], ["Al", 0.962, 0.0208, 0.0462], ["Al", 0.6468, 0.9772, 0.9395], ["O", 0.3776, 0.4944, 0.5757], ["O", 0.2347, 0.7672, 0.149], ["Al", 0.7481, 0.9636, 0.1708], ["O", 0.0414, 0.1693, 0.6174], ["O", 0.0267, 0.8603, 0.6612], ["O", 0.9384, 0.4694, 0.0555], ["O", 0.7414, 0.3396, 0.3162], ["O", 0.5066, 0.3527, 0.2046], ["Al", 0.5496, 0.8789, 0.7408], ["Al", 0.8383, 0.6936, 0.3211], ["O", 0.5107, 0.341, 0.462], ["Al", 0.6954, 0.6527, 0.5685], ["Al", 0.7931, 0.1855, 0.2805], ["Al", 0.4345, 0.84, 0.4613], ["Al", 0.8471, 0.3668, 0.444], ["O", 0.1221, 0.276, 0.7989], ["O", 0.054, 0.8749, 0.0382], ["O", 0.1455, 0.5645, 0.4583], ["Al", 0.4755, 0.4423, 0.069], ["Al", 0.3569, 0.3203, 0.5446], ["O", 0.459, 0.2579, 0.67], ["O", 0.9937, 0.3978, 0.5147], ["Al", 0.2128, 0.4199, 0.1458], ["O", 0.5637, 0.8314, 0.9012], ["O", 0.4627, 0.7738, 0.217], ["O", 0.0312, 0.1652, 0.1158], ["O", 0.2924, 0.9061, 0.4239], ["O", 0.5619, 0.8854, 0.3881], ["Al", 0.9445, 0.8817, 0.5264], ["Al", 0.2841, 0.0715, 0.387], ["O", 0.758, 0.582, 0.901], ["O", 0.3022, 0.9655, 0.9915], ["O", 0.7587, 0.343, 0.5729], ["Al", 0.4545, 0.0883, 0.6264], ["O", 0.2062, 0.0223, 0.7598], ["O", 0.9036, 0.2072, 0.393], ["Al", 0.2079, 0.8303, 0.9976], ["Al", 0.462, 0.6336, 0.6336], ["Y", 0.8739, 0.743, 0.0303], ["O", 0.5273, 0.5977, 0.0627], ["O", 0.7824, 0.1574, 0.1245], ["O", 0.434, 0.9122, 0.6059], ["O", 0.4321, 0.3955, 0.9256], ["O", 0.2485, 0.5017, 0.7837]]}, "run_times": ["r²SCAN and HSE06 on the channel's crystal in our DFT code (8 atoms): 40 s on 16 vCPUs (AMD EPYC).", "melt and quench of the insulator on the channel with PET-MAD, 10 runs (244 atoms): 1,298 to 1,813 s each on 16 vCPUs (AMD EPYC).", "r²SCAN relaxation of the stack in our DFT code, 10 runs (244 atoms): 127 to 325 s each on 16 vCPUs (AMD EPYC, Intel Xeon).", "melt, quench and vibrations of the glass with PET-MAD, on its energy's gradient, 6 runs (120 atoms): 4,502 to 6,477 s each on 4 vCPUs (AMD EPYC).", "r²SCAN relaxation of the glass in our DFT code, 6 runs (120 atoms): 83 to 500 s each on 16 vCPUs (AMD EPYC, Intel Xeon).", "levels of the glass in our DFT code, once with HSE06 and twice with dielectric-dependent PBE0, 6 runs (120 atoms): 126 to 377 s each on 16 vCPUs (AMD EPYC, Intel Xeon)."]}